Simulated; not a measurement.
{"formula": "Sc4InSiC2", "space_group": "P-6m2", "property": "orbital make-up of the electronic states", "method": {"name": "r²SCAN, with Löwdin's projections of the states", "program": "our DFT code", "known_error": "In our tests on 61 crystals, our DFT code and VASP agreed within 0.05 eV on a centre and 1 point on a share nine times in ten, but another choice of orbitals often changes a share by 10 to 60% of itself, and typically moves a centre by 0.1 eV, or by 0.3 for an early metal's d and 0.7 for a metal's p."}, "notes": ["Our DFT code projects the states on free atoms' orbitals, made orthogonal by Löwdin's method, and our own script averages over energy, so counts and shares are approximate.", "A shell's centre is the mean energy of the middle 80% of its filled states, over all its element's atoms, and its marks are the means around their 10% and 90% points. Its count includes its share of the bonds, so a formally empty shell has one too.", "Energies are from the Fermi level, and states are counted down to −17 eV. A shell may have gaps between its marks, so its centre is a mean and needn't be a level. Weight in a distant band can pull a mark far out, and the centre too.", "Densities of states are of both spins, and are converged to about 5%, except beside narrow peaks and in dips. Those at the Fermi level are averaged over about 0.1 eV, so beside a steep edge they take in its tail.", "The rest of the states lies in shells that aren't named, such as most elements' outer s, or in no orbital, as between the atoms. Most metals' empty p shells aren't projected on, so their neighbours' counts and shares take in part of that weight.", "The d shell of Sc is wide enough to take in part of the neighbours' states, so its weight in the filled states and at the Fermi level can be too high.", "These states are calculated without spin–orbit coupling, which would split In 5p."], "structure": {"cell": {"a": 3.324, "c": 14.614}, "sites": [["Sc", "2g", 0, 0, 0.3492], ["Sc", "2h", "1/3", "2/3", 0.1808], ["In", "1a", 0, 0, 0], ["Si", "1d", "1/3", "2/3", 0.5], ["C", "2i", "2/3", "1/3", 0.2632]], "relaxed_in": "r²SCAN", "starting_structure": "a calculated one from the Open Quantum Materials Database"}, "values": {"filled_shells": {"Sc 3d": {"electrons_per_atom": 1.7, "centre_eV": null, "lower_mark_eV": null, "upper_mark_eV": -0.6}, "In 5s": {"electrons_per_atom": 1.3, "centre_eV": -4.81, "lower_mark_eV": -7.4, "upper_mark_eV": -1.8}, "In 5p": {"electrons_per_atom": 2.3, "centre_eV": -1.9, "lower_mark_eV": null, "upper_mark_eV": -0.2}, "Si 3p": {"electrons_per_atom": 3.0, "centre_eV": -2.0, "lower_mark_eV": null, "upper_mark_eV": -0.7}, "C 2p": {"electrons_per_atom": 3.5, "centre_eV": -1.9, "lower_mark_eV": -3.2, "upper_mark_eV": -1.1}}, "states_at_the_fermi_level_per_eV_per_atom": 0.34, "mean_states_per_eV_per_atom_in_ranges_from_the_fermi_level": {"−1.5 to 0 eV": 0.71, "−0.3 to 0 eV": 0.44, "0 to 0.3 eV": 0.28, "0 to 1.5 eV": 0.38}, "shares_at_the_fermi_level_percent": {"Sc 3d": 47, "In 5p": 30, "Si 3p": 13, "In 5s": 2, "C 2p": 2, "the rest": 6}, "states_at_the_fermi_level_per_eV_per_atom_of_its_element": {"Sc 3d": 0.32, "In 5s": 0.066, "In 5p": 0.8, "Si 3p": 0.34, "C 2p": 0.027}}, "ground_state": {"method": "r²SCAN", "program": "our DFT code", "energy_above_hull_meV_per_atom": 79, "magnetic_order": "none"}, "notes_on_the_results": {"notes": ["Part of Sc 3d lies far down, among the s bands, which pull its lower mark down to −7.1 eV, and can pull its centre too, which comes out at −2.05 eV, so neither is given as a value.", "Part of In 5p lies far down, among the s bands, which pull its lower mark down to −6.0 eV, so that isn't given as a value.", "Part of Si 3p lies far down, among the s bands, which pull its lower mark down to −4.9 eV, so that isn't given as a value.", "Within 1.5 eV of the Fermi level the density of states, per eV and atom and averaged over about 0.1 eV, is highest (1.82) at −1.20 eV. It stays above half of that from −1.38 to −1.02 eV. Within 1.5 eV of the Fermi level it is lowest (0.25) at +0.15 eV."]}, "run_times": {"this_property": ["Our DFT code, r²SCAN single point with density of states (8 atoms, 432 k-points, 2,645-point k-mesh for the density of states): 1.9 min on 4 vCPUs (Intel Xeon)."]}}